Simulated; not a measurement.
{"title": "A matched pair for the selective deposition of Al: AlHMe₂, with BuSH as the inhibitor, on Cu(111) and on SiO₂", "precursor": "AlHMe₂ [hydridodimethylaluminium]", "inhibitor": "BuSH [butanethiol]", "co-reactant": "H₂ [hydrogen]", "series": ["Selective deposition: each precursor, after BuSH [butanethiol], on two surfaces. The first is bare Cu(111), and the second is amorphous SiO₂ with 4.1 OH per nm²"], "method": "Plane-wave PAW DFT, on periodic slabs. Learned potentials quenched any glass and proposed the poses and paths, and r²SCAN+rVV10 refined the lowest, so it gives the structures, bond lengths and charges. The other functionals' energies are single points on those structures, with hybrids only where the slab has a gap. A lower pose or path may exist, and only a few sorts of first reaction were searched. On a layer those were up to three sorts at what is left of the surface, and one attack on the inhibitor.", "known_errors": "Such calculations failed our test of whether they predict a measured selectivity. A kinetic rule, which we fixed beforehand, turned their energies into a call of growth on one surface, on the other, or with no selectivity. It was right for 22 of 50 published cases (44%), where always saying “no selectivity” is right for 25. Of the 25 selective cases it got 6 and had 3 backwards, and it called 9 of the other 25 selective. Where all the functionals agreed it was right for 19 of 38. On 24 further cases it got 11, as does that same guess. This tests the slabs, the energies and that rule together, and says nothing of any one energy's accuracy. The simpler comparisons of rates that are given here weren't tested themselves, and neither they nor the methods' agreement should be read as a forecast of whether or where a film grows. Each surface is one small, ideal patch, which is taken to stay as it is. A rate is that of the most reactive site that was found, however scarce, so a face with few such sites can seem as reactive as one with many. Steps, grain boundaries, dirt, later reactions, the precursor's decomposition in the gas and the growth of nuclei are left out, so a ratio of first steps' rates isn't a film's selectivity. This method's transition states missed our check against measurements: r²SCAN+rVV10 put 18 of 19, mostly of small molecules on silicon and metals, lower against the gas than experiments do, and was off by 0.38 eV on average (76% of their mean size, or 3.7 decades in a rate at 250 °C), and rev-vdW-DF2 by 0.30 eV (59%). A second check judged r²SCAN+rVV10's mean errors by pass marks that we fixed beforehand. Its measurements are mostly of small molecules, and its desorptions mostly of weakly bound ones, near 200 K. The 55 free-energy barriers to desorption from metals were 22% off, mostly too high, which passes, but is no better than guessing one value for all (rev-vdW-DF2 was 30% off, mostly too low, and misses). Without Au and Ag r²SCAN+rVV10's error is 32%, which would miss. The 31 on bare oxides and graphite were 18% off, which passes (rev-vdW-DF2 was 29% off, and misses). The 20 prefactors of desorption were 1.5 decades off, mostly too high, which only just passes, but is no better than guessing one value for all. The 16 free-energy barriers to a first reaction on metals were 26% off, mostly too low, which misses (rev-vdW-DF2 was 26% off, mostly too low, and misses). The 14 free-energy barriers to a layer's decomposition on metals were 51% off, mostly too high, which misses, and is no better than guessing one value for all (rev-vdW-DF2 was 50% off, and misses). The worst was four times too high, in a perfect layer that left its fragments no free site, and 3 more layers gave no value. The 10 chances that a precursor reacts at a collision were 4.2 decades off, too high in 8, which misses, and is no better than guessing one value for all (rev-vdW-DF2 was 4.0 decades off, too high in 8, and misses). About half of those references are our estimates from the dose that saturates a face, whereas the calculation is for its best site. The 12 chances that H₂ or CH₄ reacts at a collision with a metal were 1.6 decades off, too high in 12, which passes (rev-vdW-DF2 was 1.0 decades off, too high in 10, and passes). The 43 full layers' densities were 27% off, which misses. On metals the outcome was right for 42 of 43 molecules that react on heating, and 18 of 27 that leave whole, which misses. Another 5 of its slowest cases hadn't ended. No rate was checked for a precursor of Mo, Ru or Hf, on a native oxide, or for any precursor on a layer. The SiO₂ slab isn't in its lowest form. The values here count from the slab as it was prepared, unless they say otherwise.", "definitions": "Energies are electronic ones, in eV, with no zero-point term. A binding energy, a top and a reaction energy count from the surface and the molecule apart, and are negative where they lie lower. A reaction's top is its highest saddle, or what stands in for one, and its products may lie higher still. Its barrier is that top above the whole molecule's bound state, as it's given. No barrier was searched between that state and the gas or a path's start, so the desorption barrier is taken as the binding's size. A reaction's values are those of the site where its path was followed, and its product may lie lower at another. A table of the fastest reaction's rates takes each method's own fastest at each temperature. But on a layer each reaction's way in from the gas was followed too, and gives the top where it's the harder step. A layer's loss counts from the intact layer, with any co-reactant apart. It's that of one of the better-held molecules, so a weaker one may go sooner, and the last ones later. A method that has no value for it is given r²SCAN+rVV10's in the fates. Those and the uptakes are a freshly dosed layer's, before any co-reactant. A star marks what is bound to the surface, and ·H a molecule or ligand that has taken up a hydrogen.", "rates": {"about": "Rates are by transition-state theory, from each named method's energies on r²SCAN+rVV10's structures, with a value for each temperature. The spread is the range of the methods' logarithms. rev-vdW-DF2 and optB88-vdW are close kin, so their agreement shows little. Gases are ideal, with their translation, rigid rotation, symmetry number and spin. Calculated vibrations are r²SCAN+rVV10's harmonic ones, of the whole molecule and of the surface's light atoms that it engages. A small imaginary one counts as real, and any under 50 cm⁻¹ is raised to that. Vibrations from the clean face are r²SCAN+rVV10's harmonic ones for the same sort of state without the inhibitor, so they leave out any entropy that crowding takes. Estimated vibrations come from a rule of ours, which turns a gas's rigid motions into soft vibrations and is fitted to calculated ones, so their prefactors are only typical ones. On 919 calculated states, most of them outside that fit, it misses the free energy's thermal part by 12% on average (about 13-fold in a rate at 280 °C), and by far more with bulky ligands, so it's shifted to match a like calculated state where there is one. Every site is taken to cover 0.2 nm², to match the calculated one, to ignore its neighbours and to trap each molecule that strikes it while it's empty. Desorption follows from that by detailed balance. “At once” marks a constant over kT/h, about 10¹³ s⁻¹, where this theory fails and no spread is given. A reaction's rate is how fast an unreacted site is converted for good, if that were its only reaction. A product can fall back until its by-product leaves, or until a further step uses it up, which is assumed to take a second. Only the time that a site spends unreacted is counted, so a rate can exceed that step's. A reaction with no barrier, whose product lies below the bound molecule, is taken straight from the gas, with no wait as that molecule, so its rate is an upper limit. A layer's group that leaves as a molecule counts as lost only once it's in the gas. An H atom that splits off an arriving molecule on a metal is assumed not to return. The rate includes the wait for a molecule, so it can't exceed the collisions, and methods that all reach that limit may still differ on the barrier. Tunnelling, other conformers and a weakly bound molecule's free gliding are left out, so the spread isn't the whole error. These are single steps on an ideal face, and not rates of growth.", "celsius": [150, 250, 350], "pressures_Pa": {"precursor": 10, "inhibitor": 100, "co-reactant": 100}}, "surfaces": {"Cu(111)": {"is": "bare Cu(111)", "work_function_eV": {"r²SCAN+rVV10": 4.93}}, "SiO₂": {"is": "amorphous SiO₂ with 4.1 OH per nm²", "note": "This is one patch of 1.5 nm² of one glass, whose sites differ from each other and from other patches'. It has strained small rings, and hollows about 5 Å deep.", "slab's_band_edges_from_the_vacuum_eV": {"r²SCAN+rVV10": {"highest_filled": -8.15, "lowest_empty": -1.93}, "HSE06-D3(BJ)": {"highest_filled": -9.09, "lowest_empty": -1.75}}}}, "precursor_on_the_clean_surfaces": {"Cu(111)": {"cell": "0.88 nm², 64 atoms before the gas, 4×4 k-points and 510 eV", "whole_molecule": {"held_by": "3 bonds between its Al and the face's Cu and 1 bond between its H and the face's Cu", "shortest_distances_Å": {"its Al to the face's Cu": 2.5, "its H to the face's Cu": 1.59}, "its_most_stretched_bond": "Al–H, by 15%", "bader_charge_of_the_bound_molecule_e": 0.22, "binding_energy_eV": {"r²SCAN+rVV10": -1.75, "rev-vdW-DF2": -1.38, "optB88-vdW": -1.37, "spread": "0.38 eV (22%)"}, "vibrations": "calculated", "desorption": {"log10_prefactor_per_second_at_250_C": 16.7, "log10_rate_constant_per_second": {"r²SCAN+rVV10": [-3.2, 0.7, 3.2], "rev-vdW-DF2": [1.2, 4.2, 6.2], "optB88-vdW": [1.3, 4.2, 6.2], "spread": [4.5, 3.5, 3.0]}}}, "fastest_reaction_by_r²SCAN+rVV10_at_250_C": {"equation": "AlHMe₂ → AlMe₂* + H*", "doubts": ["Some of these results are doubtful; see the notes after them."], "sort": "scission of its Al–H bond", "bader_charge_of_the_gas's_atoms_at_its_end_e": 0.32, "reaction_energy_eV": {"r²SCAN+rVV10": -1.87, "rev-vdW-DF2": -1.48, "optB88-vdW": -1.44, "spread": "0.43 eV (23%)"}, "vibrations": "calculated", "notes_on_the_results": {"doubts": ["No barrier was found on the path to its product, so its rate is an upper limit."]}}, "other_reactions": [{"equation": "AlHMe₂ → AlHMe* + Me*", "r²SCAN+rVV10": {"reaction_energy_eV": -1.53}, "notes_on_the_results": {"doubts": ["At 250 °C its product mostly falls back."]}}]}, "SiO₂": {"cell": "1.45 nm², 101 atoms before the gas, 1×1 k-points and 540 eV", "doubts": ["Some of these results are doubtful; see the notes after them."], "whole_molecule": {"held_by": "1 bond between its Al and the face's O and 2 dihydrogen bonds between its H and the face's H", "shortest_distances_Å": {"its Al to the face's O": 1.94, "its H to the face's H": 1.74}, "its_most_stretched_bond": "Al–H, by 4%", "bader_charge_of_the_bound_molecule_e": 0.09, "binding_energy_eV": {"r²SCAN+rVV10": -1.38, "rev-vdW-DF2": -1.2, "optB88-vdW": -1.3, "HSE06-D3(BJ)": -1.37, "ωB97M-V": -1.26, "spread": "0.18 eV (13%)"}, "vibrations": "calculated", "desorption": {"log10_prefactor_per_second_at_250_C": 18.2, "log10_rate_constant_per_second": {"r²SCAN+rVV10": [2.8, 5.7, 7.7], "rev-vdW-DF2": [4.9, 7.5, 9.2], "optB88-vdW": [3.8, 6.5, 8.4], "HSE06-D3(BJ)": [3.0, 5.9, 7.9], "ωB97M-V": [4.2, 6.9, 8.7], "spread": [2.1, 1.8, 1.5]}}}, "fastest_reaction_by_r²SCAN+rVV10_at_250_C": {"equation": "O–H* + AlHMe₂ → O–AlHMe* + CH₄", "sort": "exchange of its Me with the face's O–H", "lengths_at_its_top_Å": {"O–H, parting": 1.11, "Al–C, parting": 2.05, "H–C, forming": 1.56, "Al–O, forming": 1.82}, "reaction_energy_with_the_by_product_in_the_gas_eV": {"r²SCAN+rVV10": -2.87, "rev-vdW-DF2": -2.67, "optB88-vdW": -2.78, "HSE06-D3(BJ)": -2.78, "ωB97M-V": -2.77, "spread": "0.20 eV (7%)"}, "desorption_barrier_of_the_by_product_eV": "The products lie under 0.1 eV higher apart than where the path ended, which may be a strained state.", "vibrations": "calculated", "log10_prefactor_per_second_at_250_C": 12.4}, "other_reactions": [{"equation": "AlHMe₂ → AlC₂H₆* + H*", "r²SCAN+rVV10": {"reaction_energy_eV": -2.22}}, {"equation": "O–H* + AlHMe₂ → O–AlMe₂* + H₂", "notes_on_the_results": {"doubts": ["No path was found."]}}], "notes_on_the_results": {"doubts": ["No result was reached for exchange of its H with the face's O–H, which might be fast."]}}}, "inhibitor_on_the_clean_surfaces": {"Cu(111)": {"cell": "0.88 nm², 64 atoms before the gas, 4×4 k-points and 510 eV", "whole_molecule": {"held_by": "1 bond between its S and the face's Cu", "shortest_distances_Å": {"its S to the face's Cu": 2.34}, "bader_charge_of_the_bound_molecule_e": 0.05, "binding_energy_eV": {"r²SCAN+rVV10": -1.14, "rev-vdW-DF2": -0.9, "optB88-vdW": -1.0, "spread": "0.24 eV (21%)"}, "vibrations": "calculated", "desorption": {"log10_prefactor_per_second_at_250_C": 17.3, "log10_rate_constant_per_second": {"r²SCAN+rVV10": [4.6, 7.0, 8.7], "rev-vdW-DF2": [7.4, 9.3, 10.6], "optB88-vdW": [6.3, 8.4, 9.9], "spread": [2.8, 2.3, 1.9]}}}, "fastest_reaction_by_r²SCAN+rVV10_at_250_C": {"equation": "BuSH → SBu* + H*, by S–H scission", "doubts": ["Some of these results are doubtful; see the notes after them."], "sort": "scission of its S–H bond", "lengths_at_its_top_Å": {"S–H, parting": 1.67}, "bader_charge_of_the_gas's_atoms_at_its_end_e": -0.68, "vibrations": "calculated", "log10_prefactor_per_second_at_250_C": 13.1, "notes_on_the_results": {"doubts": ["Its reaction energy is that of a lower form of the product, to which no way was calculated."]}}, "other_reactions": [{"equation": "BuSH → SH* + C₄H₉*", "doubts": ["Some of these results are doubtful; see the notes after them."], "notes_on_the_results": {"doubts": ["At 250 °C its product mostly falls back.", "Its reaction energy is that of a lower form of the product, to which no way was calculated."]}}]}, "SiO₂": {"cell": "1.45 nm², 101 atoms before the gas, 1×1 k-points and 540 eV", "whole_molecule": {"held_by": "2 hydrogen bonds between its S and the face's H", "shortest_distances_Å": {"its S to the face's H": 2.17}, "bader_charge_of_the_bound_molecule_e": 0.09, "binding_energy_eV": {"r²SCAN+rVV10": -0.94, "rev-vdW-DF2": -0.9, "optB88-vdW": -1.14, "HSE06-D3(BJ)": -1.03, "ωB97M-V": -0.94, "spread": "0.24 eV (26%)"}, "vibrations": "calculated", "desorption": {"log10_prefactor_per_second_at_250_C": 17.4, "log10_rate_constant_per_second": {"r²SCAN+rVV10": [7.6, 9.5, 10.8], "rev-vdW-DF2": [8.1, 9.9, 11.1], "optB88-vdW": [5.2, 7.5, 9.1], "HSE06-D3(BJ)": [6.5, 8.6, 10.0], "ωB97M-V": [7.6, 9.5, 10.8], "spread": [2.9, 2.4, 2.0]}}}, "fastest_reaction_by_r²SCAN+rVV10_at_250_C": {"equation": "OH* + BuSH → SBu* + H₂O", "sort": "condensation of its S–H with the face's O–H group", "lengths_at_its_top_Å": {"S–H, parting": 1.68, "Si–O, parting": 1.74, "H–O, forming": 1.16, "Si–S, forming": 2.47}, "desorption_barrier_of_the_by_product_eV": {"r²SCAN+rVV10": 0.2, "rev-vdW-DF2": 0.06, "optB88-vdW": 0.13, "HSE06-D3(BJ)": 0.06, "ωB97M-V": 0.17, "spread": "0.14 eV (70%)"}, "vibrations": "calculated", "log10_prefactor_per_second_at_250_C": 11.9}, "other_reactions": [{"equation": "BuSH → SBu* + H*, by S–H scission, opening one of the face's Si–O bonds", "notes_on_the_results": {"doubts": ["At 250 °C its product mostly falls back.", "A path with a saddle 0.12 eV lower was passed over, for its poorer product or its other stages."]}}]}}, "inhibitor_layers": {"Cu(111)": {"form": "a layer of C₄H₉S from BuSH, held by S–Cu bonds (BuSH → C₄H₉S* + ½ H₂)", "molecules_in_the_cell": 9, "molecules_per_nm2": 6.1, "height_Å": 7.9, "bonds_to_the_face": {"S–Cu": {"for_each_molecule": 3.0, "mean_Å": 2.31}}, "share_of_the_face_hidden_from_above": 0.97, "widest_opening_from_above_Å": 0.4, "widest_opening_with_one_missing_Å": 2.2, "energy_of_adding_the_first_eV": {"r²SCAN+rVV10": -1.59, "rev-vdW-DF2": -1.2, "optB88-vdW": -1.23, "spread": "0.39 eV (25%)"}, "loss_by_heat": {"equation": "C₄H₉S* → C₄H₉* + S*", "doubts": ["Some of these results are doubtful; see the notes after them."], "reaction_energy_eV": {"r²SCAN+rVV10": 1.39, "rev-vdW-DF2": 1.29, "optB88-vdW": 1.25, "spread": "0.14 eV (10%)"}, "vibrations": "calculated and estimated", "log10_rate_of_crossing_its_top_per_molecule_per_second": {"r²SCAN+rVV10": [-5.1, -1.6, 0.7], "rev-vdW-DF2": [-3.7, -0.5, 1.7], "optB88-vdW": [-3.4, -0.3, 1.9], "spread": [1.7, 1.3, 1.2]}, "notes_on_the_results": {"doubts": ["By r²SCAN+rVV10 at 250 °C its product mostly falls back, so its rate of crossing is an upper limit on its decomposing by this path.", "In C₄H₉S* → C₄H₉* + S* nothing was followed to the gas. Its products lie where the path ended, which may be far above their lowest places. So the molecule may decompose nearly as fast as it crosses that top."]}}, "loss_by_H₂": {"equation": "C₄H₉S* + H₂ → BuSH + H*", "reaction_energy_with_the_by_product_in_the_gas_eV": {"r²SCAN+rVV10": 1.69, "rev-vdW-DF2": 1.47, "optB88-vdW": 1.7, "spread": "0.23 eV (14%)"}, "the_same_with_the_product_settled_to_a_lower_form_which_the_rates_do_not_use_eV": {"r²SCAN+rVV10": 1.4, "rev-vdW-DF2": 1.22, "optB88-vdW": 1.45, "spread": "0.23 eV (16%)"}, "vibrations": "calculated", "notes_on_the_results": {"doubts": ["This is of H₂'s binding. No bound state of the whole molecule was found."]}}}, "SiO₂": {"form": "a layer of C₄H₉S from BuSH, held by S–Si bonds, in place of some of the face's OH (BuSH + OH* → C₄H₉S* + H₂O)", "molecules_in_the_cell": 5, "molecules_per_nm2": 3.4, "height_Å": 3.5, "bonds_to_the_face": {"S–Si": {"for_each_molecule": 1.0, "mean_Å": 2.11}}, "share_of_the_face_hidden_from_above": 0.94, "widest_opening_from_above_Å": 1.6, "widest_opening_with_one_missing_Å": 2.4, "face's_protons_left_in_the_cell": {"O–H": 1}, "energy_of_adding_the_first_eV": {"r²SCAN+rVV10": 0.24, "rev-vdW-DF2": 0.19, "optB88-vdW": 0.06, "HSE06-D3(BJ)": 0.06, "ωB97M-V": 0.2, "spread": "0.18 eV (75%)"}, "notes_on_the_results": {"doubts": ["By r²SCAN+rVV10 this form wouldn't be taken up in 100 s at 100 Pa and then stay for a second, between 100 and 300 °C, so the layer may not form.", "At 200 °C, with the inhibitor at 100 Pa and what it gives off at 0.1 Pa, this layer's free energy is about 1.7 eV a cell above that of the clean face, by r²SCAN+rVV10 and a lone molecule's thermal terms. So it would fill only with more of the inhibitor, or less of that gas."]}}}, "precursor_on_a_full_layer": {"Cu(111)": {"note": "These take the layer as given, though r²SCAN+rVV10 doesn't show it to stay at 350 °C.", "cell": "1.48 nm², with 234 atoms in the slab and its layer, 2×2 k-points and a cutoff of 510 eV", "whole_molecule": {"held_by": "no bond or hydrogen bond, going by distances", "shortest_distances_Å": {"its Al to an inhibitor's C": 2.91}, "height_of_its_Al_above_the_undisturbed_layer's_highest_heavy_atom_Å": 2.7, "bader_charge_of_the_bound_molecule_e": 0.01, "binding_energy_eV": {"r²SCAN+rVV10": -0.32, "rev-vdW-DF2": -0.3, "optB88-vdW": -0.43, "spread": "0.13 eV (41%)"}, "vibrations": "estimated", "desorption": {"log10_rate_constant_per_second": {"r²SCAN+rVV10": ["at once", "at once", "at once"], "rev-vdW-DF2": ["at once", "at once", "at once"], "optB88-vdW": [12.1, 12.8, "at once"]}}}}, "SiO₂": "It wasn't calculated, since this layer isn't shown to stay at any of these temperatures, by any of the methods."}, "precursor_on_a_layer_with_one_molecule_missing": {"Cu(111)": {"note": "These take the layer as given, though r²SCAN+rVV10 doesn't show it to stay at 350 °C.", "cell": "1.48 nm², with 220 atoms in the slab and its layer, 2×2 k-points and a cutoff of 510 eV", "not_searched": ["No further reaction was searched, since in the learned potential the precursor reacts freely with the face itself."], "whole_molecule": {"held_by": "bonding of its Al to an inhibitor's S, bonding of its H to the face's Cu and bonding of its Al to the face's Cu", "shortest_distances_Å": {"its Al to the face's Cu": 2.77, "its H to the face's Cu": 1.61, "its Al to an inhibitor's S": 2.35}, "height_of_its_Al_above_the_undisturbed_layer's_highest_heavy_atom_Å": -4.3, "bader_charge_of_the_bound_molecule_e": 0.21, "binding_energy_eV": {"r²SCAN+rVV10": -1.62, "rev-vdW-DF2": -1.29, "optB88-vdW": -1.4, "spread": "0.33 eV (20%)"}, "vibrations": "estimated", "desorption": {"log10_prefactor_per_second_at_250_C": 16.3, "log10_rate_constant_per_second": {"r²SCAN+rVV10": [-2.1, 1.4, 3.8], "rev-vdW-DF2": [1.7, 4.5, 6.4], "optB88-vdW": [0.4, 3.4, 5.5], "spread": [3.8, 3.1, 2.6]}}}, "fastest_reaction_by_r²SCAN+rVV10_at_250_C": {"equation": "AlHMe₂ → AlMe₂* + H*", "doubts": ["Some of these results are doubtful; see the notes after them."], "sort": "scission of its Al–H bond", "lengths_at_its_top_Å": {"Al–H, parting": 1.98}, "reaction_energy_eV": {"r²SCAN+rVV10": -1.68, "rev-vdW-DF2": -1.35, "optB88-vdW": -1.41, "spread": "0.33 eV (20%)"}, "vibrations": "from the clean face and estimated", "log10_prefactor_per_second_at_250_C": 13.2, "notes_on_the_results": {"doubts": ["By r²SCAN+rVV10 at 250 °C its H could return within a second, so its rate holds only if that H is carried off."]}}}, "SiO₂": "It wasn't calculated, since this layer isn't shown to stay at any of these temperatures, by any of the methods."}, "comparison": {"about": "These are calculated steps on ideal slabs, and no forecast of whether or where a film grows, even where the methods agree. A rule that we built on such steps called 22 of 50 published cases of selective deposition rightly (44%), where always saying “no selectivity” gets 25. What follows comes from the same states as the rates above. The precursor's uptake is how often an empty site gains it for at least a second. Where the bound molecule stays that long, every collision is assumed to count, less any that a calculated saddle before that state turns back. Otherwise it's the collisions times the chance of its likeliest reaction that leaves its central atom there. It has a range where a product can fall back or carry that atom off, or where the whole molecule, if it ignored its neighbours, would fill most sites but leaves within a second, as the further step that uses that state up takes a second or no time. Where r²SCAN+rVV10 has a by-product leave within that second, its calculated exit is the further step, and gives no range. By our own criterion the inhibitor stays where a lone molecule takes the layer's form within 100 s at 100 Pa, and then can't return to the gas within a second. A form that loses an H to a metal, or an acidic one to a bare metallic nitride's N or a metal's adsorbed O (whose hop to the metal is assumed), stays instead unless it's over 0.2 eV uphill in free energy, with that H adsorbed or gone as H₂ at 0.1 Pa, and always where we lack the H's energy. The layer is then taken to be complete, unless heat removes one of its molecules, or takes one over the top of a scission on a metal (other than a β hydrogen's), within a second, which may only thin it, and the precursor then has no rate. Nor has it where a form that wouldn't last crosses such a top, or loses one of two fragments other than H, sooner than it returns to the gas. Otherwise, where no form stays the surface is taken to be clean, though a few molecules may still break there, and where only another form does, whose layer wasn't calculated, the precursor has no rate. A layer is full by our own cut-off on what a further molecule gains, and a missing molecule's site is as it was before the inhibitor came. Further bonds, cross-links and reactions of a molecule's leftover ligands are left out, and only a few sorts of loss were searched. A form that has given off a by-product is assumed not to return, though on a hydroxylated oxide it might, by taking a neighbouring OH's proton.", "the_inhibitor's_fate": {"Cu(111)": {"r²SCAN+rVV10": ["stays", "stays", "may decompose"], "rev-vdW-DF2": ["stays", "stays", "may decompose"], "optB88-vdW": ["stays", "stays", "thins or decomposes"]}, "SiO₂": {"r²SCAN+rVV10": ["reacts too slowly to stay", "reacts too slowly to stay", "reacts too slowly to stay"], "rev-vdW-DF2": ["reacts too slowly to stay", "reacts too slowly to stay", "reacts too slowly to stay"], "optB88-vdW": ["reacts too slowly to stay", "reacts too slowly to stay", "reacts too slowly to stay"], "HSE06-D3(BJ)": ["reacts too slowly to stay", "reacts too slowly to stay", "reacts too slowly to stay"], "ωB97M-V": ["reacts too slowly to stay", "reacts too slowly to stay", "reacts too slowly to stay"]}}, "log10_of_the_precursor's_uptake_on_Cu(111)_over_that_on_SiO₂": {"without the inhibitor": {"r²SCAN+rVV10": [0.0, 0.0, 0.0], "rev-vdW-DF2": [0.0, 0.0, 0.0], "optB88-vdW": [0.0, 0.0, 0.0], "spread": [0.0, 0.0, 0.0]}}, "at_250_C": {"the inhibitor": "By r²SCAN+rVV10, on Cu(111) the inhibitor stays, and on SiO₂ it reacts too slowly to stay. On Cu(111) heat breaks up a better-held molecule of the layer in very roughly 10^2 s (C₄H₉S* → C₄H₉* + S*, +1.4 eV), though its fragments lie so high, where its path ended, that they would nearly always rejoin. What that leaves can differ from the calculated gap.", "without the inhibitor": "By r²SCAN+rVV10, on Cu(111) the precursor is taken up by reacting (AlHMe₂ → AlMe₂* + H*), at about 10^4 s⁻¹. On Cu(111) DFT didn't search for a barrier on the way to that path's start, so the rate may be too high. On SiO₂ the precursor is taken up by reacting (O–H* + AlHMe₂ → O–AlHMe* + CH₄), at about 10^4 s⁻¹. Its calculated uptake is within tenfold on the two by all 3 methods. It's over 1 s⁻¹ on both by all 3 methods."}}, "run_times": {"about": "Measured hours of all the calculations that this pair draws on, most of which other records share. A card is a GPU.", "programs": ["dft", "dft", "PET-MAD-S 1.6.0", "simple-dftd3 1.7"], "r²SCAN+rVV10": {"core_hours": 1448.96}, "rev-vdW-DF2": {"core_hours": 250.92}, "optB88-vdW": {"core_hours": 231.06}, "HSE06-D3(BJ)": {"core_hours": 20.64, "card_hours": 0.09}, "ωB97M-V": {"core_hours": 42.21, "card_hours": 0.16}, "searches, and other runs": {"core_hours": 685.74, "card_hours": 0.27}}}